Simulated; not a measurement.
{"series": "H replaced by X (4.9 per nm², or 3/4 for each (1×1) cell of the unreconstructed face), on Si₀.₅Ge₀.₅(100)-(2×1), with one H on each dimer atom", "what_changes": "the halogen X", "about": "These values are gathered from the members' own records, and the series may have further members that aren't given here. A pair of members is compared in the methods that have both. The methods disagree on it if two put it in opposite orders, each by more than any stated margin, and it's otherwise too close to tell if one is within that margin. Signs are counted likewise. A percentage is null where the mean size is within the margin. Agreement between methods doesn't show that they're right.", "quantities": [{"quantity": "the mean energy of H(surface) + HX(g) → X(surface) + H₂(g), in eV", "methods_and_checks": ["r²SCAN+rVV10, on the lowest structures that a search on learned potentials and DFT's relaxations found. A mean or a change counts from the starting surface. RPBE, rev-vdW-DF2 and HSE06 are single points on the r²SCAN+rVV10 structures and lattice, and of those only rev-vdW-DF2 has dispersion. The cell keeps the untreated lattice, so a modified layer can be strained. Energies have no zero-point, thermal or spin–orbit terms, and none is a barrier. Against measurements, r²SCAN+rVV10 overbound atoms on metals by a mean 12% of their bonds (28% for halogens), where RPBE erred by 5%, and its shifts of levels were off by 38%. Both missed our marks. No binding energy was checked on a semiconductor."], "members": [{"member": "F", "note": "Back bonds broken in the cell, besides those of the atoms that were exchanged: 12. Added atoms that lie beneath a neighbour: 0. Atoms other than H, N, O, S and halogens that lie over 1.2 Å from the starting places that they best match: 2 Ge (up to 5.2 Å) and 3 Si (up to 4.8 Å; 1 lifted by over 1.5 Å, and at most 2.1). New bonds among the surface's own atoms: 4 Ge–Ge, 3 Si–Si and 3 Ge–Si.", "r²SCAN+rVV10": -0.88, "RPBE": -0.81, "rev-vdW-DF2": -0.93, "HSE06": -0.67}, {"member": "Cl", "note": "The added atoms lie on the surface, and break none of its back bonds.", "r²SCAN+rVV10": -0.77, "RPBE": -0.57, "rev-vdW-DF2": -0.77, "HSE06": -0.56}, {"member": "Br", "note": "The added atoms lie on the surface, and break none of its back bonds.", "r²SCAN+rVV10": -0.87, "RPBE": -0.62, "rev-vdW-DF2": -0.87, "HSE06": -0.65}, {"member": "I", "note": "The added atoms lie on the surface, and break none of its back bonds.", "r²SCAN+rVV10": -0.93, "RPBE": -0.61, "rev-vdW-DF2": -0.94, "HSE06": -0.67}], "agreement": {"margin": 0.03, "all methods": {"on_each_member's_sign": {"agree": 4, "disagree": 0}, "on_each_pair's_order": {"agree": 3, "disagree": 1, "too_close_to_tell": 2}}, "RPBE against r²SCAN+rVV10": {"on_each_member's_sign": {"agree": 4, "disagree": 0}, "on_each_pair's_order": {"agree": 3, "disagree": 1, "too_close_to_tell": 2}, "mean_difference": 0.21, "mean_absolute_difference_as_percent_of_the_mean_size": 24.3, "mean_absolute_difference_in_changes_between_members_as_percent_of_their_mean_size": 163.3}, "rev-vdW-DF2 against r²SCAN+rVV10": {"on_each_member's_sign": {"agree": 4, "disagree": 0}, "on_each_pair's_order": {"agree": 4, "disagree": 0, "too_close_to_tell": 2}, "mean_difference": -0.015, "mean_absolute_difference_as_percent_of_the_mean_size": 1.7, "mean_absolute_difference_in_changes_between_members_as_percent_of_their_mean_size": 32.7}, "HSE06 against r²SCAN+rVV10": {"on_each_member's_sign": {"agree": 4, "disagree": 0}, "on_each_pair's_order": {"agree": 3, "disagree": 0, "too_close_to_tell": 3}, "mean_difference": 0.225, "mean_absolute_difference_as_percent_of_the_mean_size": 26.1, "mean_absolute_difference_in_changes_between_members_as_percent_of_their_mean_size": 32.7}}}, {"quantity": "the rise of the vacuum level over the slab's inside, in eV", "methods_and_checks": [{"for": ["F"], "about": "r²SCAN+rVV10, on the lowest structures that a search on learned potentials and DFT's relaxations found. A mean or a change counts from the starting surface. RPBE, rev-vdW-DF2 and HSE06 are single points on the r²SCAN+rVV10 structures and lattice, and of those only rev-vdW-DF2 has dispersion. The cell keeps the untreated lattice, so a modified layer can be strained. Energies have no zero-point, thermal or spin–orbit terms, and none is a barrier. Against measurements, r²SCAN+rVV10 overbound atoms on metals by a mean 12% of their bonds (28% for halogens), where RPBE erred by 5%, and its shifts of levels were off by 38%. Both missed our marks. No binding energy was checked on a semiconductor. A rebuilt layer's shift of levels depends on the structure that its search ended in, which all the methods share. In 76 such layers a second search moved it by a mean 22% (0.24 eV) in r²SCAN+rVV10, and by up to 2 eV, with a change of sign. It moved 78 plain overlayers' shifts by a mean 4%, and seven of those by 0.05 to 0.5 eV."}, {"for": ["Cl", "Br", "I"], "about": "r²SCAN+rVV10, on the lowest structures that a search on learned potentials and DFT's relaxations found. A mean or a change counts from the starting surface. RPBE, rev-vdW-DF2 and HSE06 are single points on the r²SCAN+rVV10 structures and lattice, and of those only rev-vdW-DF2 has dispersion. The cell keeps the untreated lattice, so a modified layer can be strained. Energies have no zero-point, thermal or spin–orbit terms, and none is a barrier. Against measurements, r²SCAN+rVV10 overbound atoms on metals by a mean 12% of their bonds (28% for halogens), where RPBE erred by 5%, and its shifts of levels were off by 38%. Both missed our marks. No binding energy was checked on a semiconductor."}], "members": [{"member": "F", "r²SCAN+rVV10": 0.9, "RPBE": 0.81, "rev-vdW-DF2": 0.85, "HSE06": 0.93}, {"member": "Cl", "r²SCAN+rVV10": 1.04, "RPBE": 0.98, "rev-vdW-DF2": 0.98, "HSE06": 1.11}, {"member": "Br", "r²SCAN+rVV10": 0.87, "RPBE": 0.79, "rev-vdW-DF2": 0.8, "HSE06": 0.93}, {"member": "I", "r²SCAN+rVV10": 0.75, "RPBE": 0.66, "rev-vdW-DF2": 0.67, "HSE06": 0.79}], "agreement": {"margin": 0.03, "all methods": {"on_each_member's_sign": {"agree": 4, "disagree": 0}, "on_each_pair's_order": {"agree": 5, "disagree": 0, "too_close_to_tell": 1}}, "RPBE against r²SCAN+rVV10": {"on_each_member's_sign": {"agree": 4, "disagree": 0}, "on_each_pair's_order": {"agree": 5, "disagree": 0, "too_close_to_tell": 1}, "mean_difference": -0.08, "mean_absolute_difference_as_percent_of_the_mean_size": 9.0, "mean_absolute_difference_in_changes_between_members_as_percent_of_their_mean_size": 11.1}, "rev-vdW-DF2 against r²SCAN+rVV10": {"on_each_member's_sign": {"agree": 4, "disagree": 0}, "on_each_pair's_order": {"agree": 5, "disagree": 0, "too_close_to_tell": 1}, "mean_difference": -0.065, "mean_absolute_difference_as_percent_of_the_mean_size": 7.3, "mean_absolute_difference_in_changes_between_members_as_percent_of_their_mean_size": 11.1}, "HSE06 against r²SCAN+rVV10": {"on_each_member's_sign": {"agree": 4, "disagree": 0}, "on_each_pair's_order": {"agree": 5, "disagree": 0, "too_close_to_tell": 1}, "mean_difference": 0.05, "mean_absolute_difference_as_percent_of_the_mean_size": 5.6, "mean_absolute_difference_in_changes_between_members_as_percent_of_their_mean_size": 15.6}}}, {"quantity": "the energy to take off SiX₄(g), in eV", "methods_and_checks": ["r²SCAN+rVV10. Each value is one local removal from the lowest structure that a search found, with ligands from within 5 Å. What stays behind was only relaxed, so a value is an upper bound, and can jump by several eV between members with the atom that was within reach and how well its hole heals. All the methods share those structures, so their agreement doesn't make such a jump a trend in etching. None has been checked against a measurement. RPBE, rev-vdW-DF2 and HSE06 are single points on the r²SCAN+rVV10 structures and lattice, and of those only rev-vdW-DF2 has dispersion. The cell keeps the untreated lattice, so a modified layer can be strained. Energies have no zero-point, thermal or spin–orbit terms, and none is a barrier."], "members": [{"member": "F", "note": "Bonds cut: 2 Ge–Si, 1 Si–Si, 1 Si–H and 4 Si–F. It had none of its 4 ligands, and took 4 from other atoms. With the rest in its lowest known form it would be 2.36 eV in r²SCAN+rVV10.", "r²SCAN+rVV10": 2.98, "RPBE": 2.4, "rev-vdW-DF2": 2.77, "HSE06": 2.72}, {"member": "I", "note": "Bonds cut: 3 Ge–Si and 3 Ge–I. It had 1 of its 4 ligands, and took 3 from other atoms.", "r²SCAN+rVV10": 5.09, "RPBE": 2.57, "rev-vdW-DF2": 4.21, "HSE06": 4.16}], "agreement": {"margin": 0.03, "all methods": {"on_each_member's_sign": {"agree": 2, "disagree": 0}, "on_each_pair's_order": {"agree": 1, "disagree": 0}}, "RPBE against r²SCAN+rVV10": {"on_each_member's_sign": {"agree": 2, "disagree": 0}, "on_each_pair's_order": {"agree": 1, "disagree": 0}, "mean_difference": -1.55, "mean_absolute_difference_as_percent_of_the_mean_size": 38.4, "mean_absolute_difference_in_changes_between_members_as_percent_of_their_mean_size": 91.9}, "rev-vdW-DF2 against r²SCAN+rVV10": {"on_each_member's_sign": {"agree": 2, "disagree": 0}, "on_each_pair's_order": {"agree": 1, "disagree": 0}, "mean_difference": -0.545, "mean_absolute_difference_as_percent_of_the_mean_size": 13.5, "mean_absolute_difference_in_changes_between_members_as_percent_of_their_mean_size": 31.8}, "HSE06 against r²SCAN+rVV10": {"on_each_member's_sign": {"agree": 2, "disagree": 0}, "on_each_pair's_order": {"agree": 1, "disagree": 0}, "mean_difference": -0.595, "mean_absolute_difference_as_percent_of_the_mean_size": 14.7, "mean_absolute_difference_in_changes_between_members_as_percent_of_their_mean_size": 31.8}}}, {"quantity": "the energy to take off GeX₄(g), in eV", "methods_and_checks": ["r²SCAN+rVV10. Each value is one local removal from the lowest structure that a search found, with ligands from within 5 Å. What stays behind was only relaxed, so a value is an upper bound, and can jump by several eV between members with the atom that was within reach and how well its hole heals. All the methods share those structures, so their agreement doesn't make such a jump a trend in etching. None has been checked against a measurement. RPBE, rev-vdW-DF2 and HSE06 are single points on the r²SCAN+rVV10 structures and lattice, and of those only rev-vdW-DF2 has dispersion. The cell keeps the untreated lattice, so a modified layer can be strained. Energies have no zero-point, thermal or spin–orbit terms, and none is a barrier."], "members": [{"member": "F", "note": "Bonds cut: 3 Ge–Ge and 4 Si–F. It had none of its 4 ligands, and took 4 from other atoms. With the rest in its lowest known form it would be 6.40 eV in r²SCAN+rVV10.", "r²SCAN+rVV10": 8.85, "RPBE": 7.39, "rev-vdW-DF2": 8.16, "HSE06": 8.48}, {"member": "Cl", "note": "Bonds cut: 2 Ge–Ge, 1 Ge–Si and 3 Si–Cl. It had 1 of its 4 ligands, and took 3 from other atoms.", "r²SCAN+rVV10": 7.11, "RPBE": 5.36, "rev-vdW-DF2": 6.33, "HSE06": 6.51}, {"member": "Br", "note": "Bonds cut: 2 Ge–Ge, 1 Ge–Si and 3 Si–Br. It had 1 of its 4 ligands, and took 3 from other atoms.", "r²SCAN+rVV10": 7.09, "RPBE": 5.09, "rev-vdW-DF2": 6.25, "HSE06": 6.36}], "agreement": {"margin": 0.03, "all methods": {"on_each_member's_sign": {"agree": 3, "disagree": 0}, "on_each_pair's_order": {"agree": 2, "disagree": 0, "too_close_to_tell": 1}}, "RPBE against r²SCAN+rVV10": {"on_each_member's_sign": {"agree": 3, "disagree": 0}, "on_each_pair's_order": {"agree": 2, "disagree": 0, "too_close_to_tell": 1}, "mean_difference": -1.74, "mean_absolute_difference_as_percent_of_the_mean_size": 22.6, "mean_absolute_difference_in_changes_between_members_as_percent_of_their_mean_size": 30.7}, "rev-vdW-DF2 against r²SCAN+rVV10": {"on_each_member's_sign": {"agree": 3, "disagree": 0}, "on_each_pair's_order": {"agree": 2, "disagree": 0, "too_close_to_tell": 1}, "mean_difference": -0.77, "mean_absolute_difference_as_percent_of_the_mean_size": 10.0, "mean_absolute_difference_in_changes_between_members_as_percent_of_their_mean_size": 8.5}, "HSE06 against r²SCAN+rVV10": {"on_each_member's_sign": {"agree": 3, "disagree": 0}, "on_each_pair's_order": {"agree": 2, "disagree": 0, "too_close_to_tell": 1}, "mean_difference": -0.567, "mean_absolute_difference_as_percent_of_the_mean_size": 7.4, "mean_absolute_difference_in_changes_between_members_as_percent_of_their_mean_size": 20.5}}}, {"quantity": "the energy to take off SiX(g), in eV", "methods_and_checks": ["r²SCAN+rVV10. Each value is one local removal from the lowest structure that a search found, with ligands from within 5 Å. What stays behind was only relaxed, so a value is an upper bound, and can jump by several eV between members with the atom that was within reach and how well its hole heals. All the methods share those structures, so their agreement doesn't make such a jump a trend in etching. None has been checked against a measurement. RPBE, rev-vdW-DF2 and HSE06 are single points on the r²SCAN+rVV10 structures and lattice, and of those only rev-vdW-DF2 has dispersion. The cell keeps the untreated lattice, so a modified layer can be strained. Energies have no zero-point, thermal or spin–orbit terms, and none is a barrier."], "members": [{"member": "Cl", "note": "Bonds cut: 3 Ge–Si. It had 1 of its 1 ligand already.", "r²SCAN+rVV10": 5.62, "RPBE": 4.3, "rev-vdW-DF2": 4.97, "HSE06": 5.34}, {"member": "Br", "note": "Bonds cut: 3 Ge–Si. It had 1 of its 1 ligand already.", "r²SCAN+rVV10": 5.7, "RPBE": 4.28, "rev-vdW-DF2": 5.05, "HSE06": 5.38}, {"member": "I", "note": "Bonds cut: 3 Ge–Si. It had 1 of its 1 ligand already.", "r²SCAN+rVV10": 5.45, "RPBE": 3.88, "rev-vdW-DF2": 4.77, "HSE06": 5.08}], "agreement": {"margin": 0.03, "all methods": {"on_each_member's_sign": {"agree": 3, "disagree": 0}, "on_each_pair's_order": {"agree": 2, "disagree": 0, "too_close_to_tell": 1}}, "RPBE against r²SCAN+rVV10": {"on_each_member's_sign": {"agree": 3, "disagree": 0}, "on_each_pair's_order": {"agree": 2, "disagree": 0, "too_close_to_tell": 1}, "mean_difference": -1.44, "mean_absolute_difference_as_percent_of_the_mean_size": 25.7, "mean_absolute_difference_in_changes_between_members_as_percent_of_their_mean_size": 100.0}, "rev-vdW-DF2 against r²SCAN+rVV10": {"on_each_member's_sign": {"agree": 3, "disagree": 0}, "on_each_pair's_order": {"agree": 3, "disagree": 0}, "mean_difference": -0.66, "mean_absolute_difference_as_percent_of_the_mean_size": 11.8, "mean_absolute_difference_in_changes_between_members_as_percent_of_their_mean_size": 12.0}, "HSE06 against r²SCAN+rVV10": {"on_each_member's_sign": {"agree": 3, "disagree": 0}, "on_each_pair's_order": {"agree": 3, "disagree": 0}, "mean_difference": -0.323, "mean_absolute_difference_as_percent_of_the_mean_size": 5.8, "mean_absolute_difference_in_changes_between_members_as_percent_of_their_mean_size": 36.0}}}, {"quantity": "the energy to take off GeX(g), in eV", "methods_and_checks": ["r²SCAN+rVV10. Each value is one local removal from the lowest structure that a search found, with ligands from within 5 Å. What stays behind was only relaxed, so a value is an upper bound, and can jump by several eV between members with the atom that was within reach and how well its hole heals. All the methods share those structures, so their agreement doesn't make such a jump a trend in etching. None has been checked against a measurement. RPBE, rev-vdW-DF2 and HSE06 are single points on the r²SCAN+rVV10 structures and lattice, and of those only rev-vdW-DF2 has dispersion. The cell keeps the untreated lattice, so a modified layer can be strained. Energies have no zero-point, thermal or spin–orbit terms, and none is a barrier."], "members": [{"member": "Cl", "note": "Bonds cut: 2 Ge–Ge and 1 Ge–Si. It had 1 of its 1 ligand already.", "r²SCAN+rVV10": 5.13, "RPBE": 3.77, "rev-vdW-DF2": 4.49, "HSE06": 4.85}, {"member": "Br", "note": "Bonds cut: 2 Ge–Ge and 1 Ge–Si. It had 1 of its 1 ligand already.", "r²SCAN+rVV10": 5.11, "RPBE": 3.68, "rev-vdW-DF2": 4.47, "HSE06": 4.8}, {"member": "I", "note": "Bonds cut: 3 Ge–Si, 1 Ge–I and 1 Si–I. It had 1 of its 1 ligand, but by the net change it left 1 of those behind, and took 1 from other atoms.", "r²SCAN+rVV10": 4.89, "RPBE": 3.24, "rev-vdW-DF2": 4.22, "HSE06": 4.48}], "agreement": {"margin": 0.03, "all methods": {"on_each_member's_sign": {"agree": 3, "disagree": 0}, "on_each_pair's_order": {"agree": 2, "disagree": 0, "too_close_to_tell": 1}}, "RPBE against r²SCAN+rVV10": {"on_each_member's_sign": {"agree": 3, "disagree": 0}, "on_each_pair's_order": {"agree": 2, "disagree": 0, "too_close_to_tell": 1}, "mean_difference": -1.48, "mean_absolute_difference_as_percent_of_the_mean_size": 29.3, "mean_absolute_difference_in_changes_between_members_as_percent_of_their_mean_size": 120.8}, "rev-vdW-DF2 against r²SCAN+rVV10": {"on_each_member's_sign": {"agree": 3, "disagree": 0}, "on_each_pair's_order": {"agree": 2, "disagree": 0, "too_close_to_tell": 1}, "mean_difference": -0.65, "mean_absolute_difference_as_percent_of_the_mean_size": 12.9, "mean_absolute_difference_in_changes_between_members_as_percent_of_their_mean_size": 12.5}, "HSE06 against r²SCAN+rVV10": {"on_each_member's_sign": {"agree": 3, "disagree": 0}, "on_each_pair's_order": {"agree": 2, "disagree": 0, "too_close_to_tell": 1}, "mean_difference": -0.333, "mean_absolute_difference_as_percent_of_the_mean_size": 6.6, "mean_absolute_difference_in_changes_between_members_as_percent_of_their_mean_size": 54.2}}}]}